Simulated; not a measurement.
{"formula": "Ba2CrCl6", "space_group": "P2_1/c", "property": "Bader charges", "method": {"name": "r²SCAN+U+rVV10 (U = 1 eV on Cr), with Bader's analysis of the density", "program": "our DFT code", "known_error": "In our tests on over 100 crystals, our DFT code's and VASP's mean charges of an element differed by 0.01 e in the median, and by about 0.3 e at most, in perchlorates, where our DFT code's match a calculation with all the electrons."}, "notes": ["Sites are numbered by element in the order of the structure's list, and are given only where an element's atoms differ by 0.05 e or more.", "A Bader charge is not an oxidation state: in a salt it's usually smaller, and in an alloy it also counts how the atoms share the space.", "Our own script averages the atoms' charges, and gives any maximum of the density on a bond between two like atoms of a non-metal or metalloid to those atoms.", "The remaining notes are on the crystal's structure and ground state.", "In our tests on five chlorides and bromides, the gap in r²SCAN with a U was up to 1.5 eV too narrow.", "r²SCAN+U+rVV10 can choose the wrong magnetic order, or give one to a crystal that really has none."], "caution": "The crystal's structure or ground state is in some doubt; see the notes after the results.", "structure": {"cell": {"a": 6.395, "b": 8.212, "c": 11.278, "beta": 122.89}, "sites": [["Ba", "4e", 0.2902, 0.1111, 0.7366], ["Cr", "2a", 0, 0, 0], ["Cl", "4e", 0.161, 0.0187, 0.2466], ["Cl", "4e", 0.2163, 0.6914, 0.0525], ["Cl", "4e", 0.3597, 0.1514, 0.0409]], "relaxed_in": "r²SCAN+U+rVV10 (U = 1 eV on Cr)", "starting_structure": "a calculated one from the Alexandria database"}, "values": {"mean_charges_e": {"Ba": 1.62, "Cr": 1.37, "Cl": -0.77}, "charges_of_unlike_sites_e": {"Cl1": -0.75, "Cl2": -0.8, "Cl3": -0.75}, "mean_basin_volumes_Å3": {"Ba": 25.7, "Cr": 11.5, "Cl": 30.9}}, "ground_state": {"method": "r²SCAN+U+rVV10", "program": "our DFT code", "energy_above_hull_meV_per_atom": 1, "magnetic_order": "ferromagnetic", "kind_of_order_is_decided_in_this_method": false}, "notes_on_the_results": {"notes": ["The remaining notes are on the crystal's structure and ground state.", "The magnetic order is undecided, since the lowest states are too close to rank with confidence."]}, "run_times": {"this_property": ["Our DFT code, r²SCAN+U+rVV10 single point with Bader charges (18 atoms, 96 k-points, spin-polarised): 98 s on 16 vCPUs (Intel Xeon)."]}}